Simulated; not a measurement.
{"formula": "KCo2PdBr8", "space_group": "P-1", "property": "relaxed structure and formation energy", "method": {"name": "r²SCAN+U+rVV10 (U = 2.3 eV on Co)", "program": "dft", "known_error": "On oxides and halides with a U in our tests, it missed measured formation enthalpies by 0.03 eV per atom and volumes by 2% on average. Its competing phases and elements may have used any of our builds. Put on one zero, their energies agreed within 0.13 meV per atom in nine of ten, but about one magnetic run in fifty ended in another state."}, "notes": ["A learned potential took the relaxation's first steps, and DFT finished it. No distortion of lower symmetry was looked for, except any that an order of spins or orbitals brings, so the crystal may be unstable against one.", "The hull is built from a list of measured and predicted phases of these elements, in the same method. Most of those were relaxed by a learned potential and then loosely by DFT, which in a few left the potential's cell as it was.", "The energies of the metals with a U, and of O₂, F₂ and Cl₂, each have a shift that is fitted to measured formation enthalpies.", "A label such as Br1 counts that element's sites, in the structure's order.", "Our list of phases has no other structure of this formula, so none was compared.", "r²SCAN+U+rVV10 can choose the wrong magnetic order, or give one to a crystal that really has none."], "caution": "Some of these results are doubtful; see the notes after them.", "values": {"formation_energy_eV_per_atom": -0.708, "energy_above_hull_meV_per_atom": 99, "band_gap_eV": 0.32, "gap_is_direct": false, "least_direct_gap_eV": 0.47, "density_g_per_cm3": 4.41, "volume_Å3_per_atom": 28.33, "magnetic_order": "ferrimagnetic", "kind_of_order_is_decided_in_this_method": false, "net_moment_μB_per_formula_unit": 5.0, "dimensions_of_bonding": 3, "is_polar": false, "nearest_neighbours_Å": {"Co–Br": 2.34, "Pd–Br": 2.49, "K–Br": 3.62}, "neighbours": {"K": "12 Br at 3.62 to 3.95 Å [KBr₁₂ cuboctahedron]", "Co": "4 Br (1 at 2.34, 1 at 2.40 and 2 at 2.44 Å) [CoBr₄ tetrahedron, angles 104 to 115°]", "Pd": "6 Br (2 at 2.49, 2 at 2.50 and 2 at 2.72 Å) [PdBr₆ octahedron]", "Br1, Br2 and Br4": "1 Co at 2.40 to 2.44 Å, 1 Pd at 2.49 to 2.72 Å (Co–Br–Pd 118 to 121°) and 1 K at 3.69 to 3.95 Å", "Br3": "1 Co at 2.34 Å and 3 K (1 at 3.62, 1 at 3.77 and 1 at 3.84 Å)"}, "lowest_mixture_of_other_formulas": [{"formula": "CoBr2", "space_group": "P-3m1", "share_of_atoms": 0.5, "formation_energy_eV_per_atom": -0.679, "structure_is_from": "the Materials Project"}, {"formula": "K2PdBr6", "space_group": "P4/mnc", "share_of_atoms": 0.375, "formation_energy_eV_per_atom": -1.112, "structure_is_by_analogy": true}, {"formula": "PdBr2", "space_group": "P2_1/c", "share_of_atoms": 0.125, "formation_energy_eV_per_atom": -0.4, "structure_is_by_analogy": true}], "energy_above_that_mixture_meV_per_atom": 99}, "structure": {"cell": {"a": 6.384, "b": 6.426, "c": 9.936, "alpha": 72.44, "beta": 74.82, "gamma": 62.12}, "sites": [["K", "1a", 0, 0, 0], ["Co", "2i", 0.2455, 0.2285, 0.2698], ["Pd", "1h", 0.5, 0.5, 0.5], ["Br", "2i", 0.1366, 0.7873, 0.6676], ["Br", "2i", 0.2183, 0.5739, 0.3401], ["Br", "2i", 0.3287, 0.3176, 0.0203], ["Br", "2i", 0.4198, 0.151, 0.653]], "relaxed_in": "r²SCAN+U+rVV10 (U = 2.3 eV on Co)", "before_relaxation": {"source": "a calculated one from the Alexandria database", "space_group": "R-3", "cell": {"a": 6.587, "c": 29.663}, "sites": [["K", "3a", 0, 0, 0], ["Co", "6c", 0, 0, 0.2429], ["Pd", "3b", 0, 0, 0.5], ["Br", "6c", 0, 0, 0.3212], ["Br", "18f", 0.002, 0.3219, 0.5526]]}}, "notes_on_the_results": {"notes": ["The crystal's relaxation began in space group R-3 with 12 atoms in the primitive cell, and didn't keep that symmetry.", "Through its 4 Br, Co shares corners with 3 Pd. Through its 6 Br, Pd shares corners with 6 Co. That count leaves out K.", "The formation energy is relative to bcc K, Co's fitted energy, fcc Pd (ferromagnetic in r²SCAN+rVV10, unlike the real metal; the moments lower that metal by about 10 meV per Pd atom) and solid Br₂.", "The magnetic order is undecided, since the states that were compared may fill their orbitals differently.", "Occupations of the d shells' natural orbitals, out of 1 for each spin, with U = 2.3 eV on Co: Co, majority 1.00 × 2, 0.99 × 3 and minority 0.99, 0.98, 0.16, 0.12, 0.11.", "The electrons with a U may settle in several states, and this is the lowest that a search found in this cell.", "The band gap is indirect, from the zone-boundary point k = (0, 0, 0.5) to a point near k = (0.44, 0.32, −0.23). Both edges of the gap belong to the minority spin. The least direct gap within one spin lies at a point near k = (0.32, 0.18, −0.19). Here k is in the reciprocal axes of the conventional cell.", "The crystal has moments on Pd, which has no U, and in our tests on such compounds the gap in r²SCAN+U+rVV10 was typically a third of HSE06's."]}, "run_times": {"relaxation_and_ground_state": ["The learned potential PET-OMat, first guess at the structure, which DFT may not use (12 atoms): 13 s on 4 vCPUs (AMD EPYC).", "r²SCAN+U+rVV10 single point, 2 runs (12 atoms, 32 k-points, spin-polarised): 9 s each on 4 vCPUs (AMD EPYC).", "r²SCAN+U+rVV10 single point, 66 runs: from 5 s (12 atoms, 81 k-points, spin-polarised, light settings) to 3.3 min (24 atoms, 196 k-points, spin-polarised) on 16 vCPUs, summing to 29 min.", "r²SCAN+U+rVV10 search for the lowest filling of the orbitals, 2 runs (12 atoms, spin-polarised, light settings): 44 s (12 k-points) and 83 s (16 k-points) on 4 vCPUs (AMD EPYC).", "r²SCAN+U+rVV10 search for the lowest filling of the orbitals (24 atoms, 6 k-points, spin-polarised, light settings): 26 s on 16 vCPUs (AMD EPYC).", "r²SCAN+U+rVV10 relaxation, 10 runs (spin-polarised): from 11 s (12 atoms, 196 k-points, 2 steps) to 2.1 min (24 atoms, 60 k-points, 10 steps) on 16 vCPUs, summing to 10 min.", "r²SCAN+U+rVV10 single point, 2 runs (12 atoms): 14 s (81 k-points, light settings) and 46 s (32 k-points, spin-polarised) on 4 vCPUs (AMD EPYC).", "r²SCAN+U+rVV10 single point with band energies, 3 runs (12 atoms, 120 k-points, spin-polarised): from 13 s (bands at 52 k-points) to 27 s (bands at 232 k-points) on 16 vCPUs (AMD EPYC), summing to 53 s.", "Together these used 11 vCPU-hours."]}}